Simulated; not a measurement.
{"formula": "Co2FeGe", "space_group": "Fm-3m", "property": "a calculation that gave no result", "of": {"calculation": "a search for hops in a learned potential", "settings": {"ion": "Co", "by": "vacancy"}}, "method": {"name": "a search for hops in a learned potential, for the crystal as relaxed in r²SCAN", "program": "UPET 0.3.1, and the DFT code"}, "notes": ["The remaining notes are on the crystal's structure and ground state.", "r²SCAN can give a metal moments that are too large, or that the real one lacks, and can choose the wrong order."], "structure": {"cell": {"a": 5.703}, "sites": [["Co", "8c", 0.25, 0.25, 0.25], ["Fe", "4a", 0, 0, 0], ["Ge", "4b", 0.5, 0.5, 0.5]], "relaxed_in": "r²SCAN", "starting_structure": "a calculated one from the Materials Project"}, "ground_state": {"method": "r²SCAN", "program": "dft", "energy_above_hull_meV_per_atom": 0, "magnetic_order": "ferromagnetic"}, "notes_on_the_results": {"notes": ["No barrier is given for Co by vacancies, since the lowest path that was found between Co's own sites needs a hop of 2.85 Å, while Fe's lie 2.47 Å from them, so that a cycle of jumps through those, which isn't tried, may be lower. So DFT had no sound path to calculate. The search ran in the learned potential PET-OMat, in a supercell of 64 atoms that repeats every 9.9 Å, with the crystal's lattice held. The vacancy and its saddles were then relaxed again in a cell of 256 atoms (16.1 Å), whose energies are given. Energies are counted from the vacancy's lowest form. The lowest hop is one of 2.85 Å along ⟨100⟩, with its saddle at 2.59 eV. Of 2 candidate hops, 1 was followed to a saddle. As the potential relaxes them, without DFT, the hops that it followed to a saddle cross the crystal in all three directions at 2.59 eV, which fails a check and may be far off. That figure doesn't count as a value. Every barrier, place, length and energy here, but the perfect crystal's, comes from structures that the learned potential relaxed and DFT didn't. Within one search, any second potential only recalculates the energies, with no atom moved, and its figures aren't given here."]}, "run_times": {"this_calculation": ["The learned potential PET-OMat, relaxations and nudged elastic bands for a vacancy's hops, then single points of the smaller cell in MACE-MPA-0 (63 atoms, at least 1 path, minima and saddles relaxed again with 255 atoms): 1.7 min on 16 vCPUs (AMD EPYC)."]}}